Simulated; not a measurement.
{"formula": "Mg2SiS4", "space_group": "Pnma", "property": "point defect", "of": {"defect": "interstitial Si"}, "method": {"name": "r²SCAN supercell at one k-point, searched from several starting structures in PBEsol, corrected for its size, and set against HSE06's band edges", "program": "VASP 6.6.1, with our DFT code for the band edges and the permittivity, and pydefect 0.10.1 for the correction", "known_error": "This sort of defect wasn't checked systematically, but donors' levels deeper than 0.1 eV were 0.4 eV from measured ones on average, and anion vacancies' 0.6 eV; formation energies were 0.5 eV off for Schottky and Frenkel pairs, nearly all in halides, and a like calculation of neutral oxygen vacancies was 0.8 eV off."}, "notes": ["Charges from +4 to −4 were calculated, in a supercell of 56 atoms whose images lie 9.5 Å apart. There, at one mean-value k-point, away from Γ, VASP relaxed 30 defect structures with PBEsol, and then, with r²SCAN, the best at each charge that the defect held. A relaxation stops, often at its first step in the second functional, once it is predicted to gain under 4 meV more in the first or 8 meV in the second, and that gain is counted. One that runs out of steps may have up to 50 meV left. The size correction (after Kumagai and Oba) uses a static permittivity of 8.5 to 9.5 by axis.", "The remaining notes are on the crystal's structure and ground state.", "The gap in r²SCAN is typically 20 to 30% too narrow, by our tests."], "caution": "Some of these results are doubtful; see the notes after them.", "structure": {"cell": {"a": 12.722, "b": 7.434, "c": 5.926}, "sites": [["Mg", "4a", 0, 0, 0], ["Mg", "4c", 0.2312, 0.25, 0.4927], ["Si", "4c", 0.4105, 0.25, 0.9059], ["S", "4c", 0.065, 0.25, 0.739], ["S", "4c", 0.4078, 0.25, 0.2611], ["S", "8d", 0.1661, 0.5242, 0.2533]], "relaxed_in": "r²SCAN", "starting_structure": "a calculated one from the Materials Project"}, "values": {"host_band_gap_eV": 4.03, "stable_charges": [4, 2, 0, -1, -2], "transition_levels": [{"charges": "+4/+2", "above_valence_band_eV": 1.2, "below_conduction_band_eV": 2.83}, {"charges": "+2/0", "above_valence_band_eV": 2.03, "below_conduction_band_eV": 1.99}, {"charges": "0/-1", "above_valence_band_eV": 2.95, "below_conduction_band_eV": 1.08}, {"charges": "-1/-2", "above_valence_band_eV": 3.46, "below_conduction_band_eV": 0.57}], "formation_energy_with_fermi_level_at_valence_band_top_eV": {"+4": -2.56, "+3": -1.06, "+2": -0.16, "+1": 2.02, "0": 3.9, "-1": 6.85, "-2": 10.31, "-3": 15.07}, "formation_energy_with_fermi_level_in_mid_gap_eV": 3.87, "growth_for_these_energies": {"favours_the_defect": "most", "chemical_potentials_from_elements_at_0_K_eV": {"Si": 0.0}, "in_equilibrium_with": ["elemental Si"]}, "opposite_growth": {"chemical_potentials_from_elements_at_0_K_eV": {"Si": -2.58}, "in_equilibrium_with": ["elemental S", "solid MgS from the Materials Project"], "adds_to_formation_energy_eV": 2.58}, "unpaired_electrons": {"+4": 0, "+2": 0, "0": 0, "-1": 1, "-2": 0}, "capture_of_a_carrier": {"charge_before": 1, "captures": "electron", "zero_phonon_line_eV": 2.14, "relaxation_energy_eV": 0.58, "mean_phonon_energy_meV": 41, "huang_rhys_factor": 14.4, "classical_barrier_to_nonradiative_capture_eV": 1.05, "emission_peak_if_radiative_eV": 1.56, "emission_width_at_300_K_eV": 0.45}}, "ground_state": {"method": "r²SCAN", "program": "our DFT code", "energy_above_hull_meV_per_atom": 0, "magnetic_order": "none"}, "notes_on_the_results": {"notes": ["Aligned by the mean electrostatic potential, HSE06's valence-band top lies 0.46 eV below r²SCAN's, and its conduction-band bottom 0.11 eV above r²SCAN's, whose gap is 3.46 eV with the supercell's settings. Unless it is said below, a deep level stays put while those edges move, so its depth changes by that edge's shift.", "The level (+4/+2) takes more than one electron at once (negative U), and there the charge +3 lies 0.30 eV higher. The level (+2/0) takes more than one electron at once (negative U), and there the charge +1 lies 0.15 eV higher.", "At a charge of +2, it has 5 S at 2.36 to 2.73 Å and 1 Si at 2.73 Å. At a charge of +4, it has 4 S at 2.12 to 2.17 Å, and one Mg atom has moved 1.9 Å away from it. At a charge of 0, it has 1 S at 2.15 Å and 1 Si at 2.22 Å, and one S atom has moved 0.7 Å away from it. At a charge of −1, with one unpaired electron and 44% of the atoms' spin on one Si, it has 1 S at 2.11 Å, 1 Si at 2.25 Å and 1 Mg at 2.54 Å, and one S atom has moved 1.3 Å away from it. At a charge of −2, it has 1 S at 2.14 Å, 2 Si at 2.25 to 2.49 Å and 1 Mg at 2.48 Å, and one S atom has moved 1.4 Å away from it.", "At a charge of +1 the defect can capture an electron from the conduction-band bottom, which frees 2.14 eV. The atoms then move, by 3.2 amu^½ Å in mass-weighted distance, and give 0.58 eV to phonons, so the emission peaks at 1.56 eV. Of that relaxation, 0.17 eV is the correction for the cell's size, mostly for the ions' polarisation beyond it. The motion and its forces are only those within the cell. By the forces that set off that motion, the phonons' mean energy is 41 meV, and so the Huang–Rhys factor is 14. That makes the band 0.36 eV wide at half its height in the cold, and 0.45 eV at 300 K. The two states' parabolas cross 1.0 eV up, which is the classical barrier to capture without light. Any error in HSE06's gap passes into these energies. This capture is at the level (+1/0), 1.88 eV above the valence-band top and 2.14 eV below the conduction-band bottom. That isn't among the levels above, since the state at a charge of +1 misses being stable by 0.15 eV where it comes nearest. In that state, with one unpaired electron and 50% of the atoms' spin on two Si, it has 2 S at 2.06 to 2.40 Å and 1 Si at 2.31 Å, and one S atom has moved 0.8 Å away from it. Stiff modes rule the phonons' mean energy, so the Huang–Rhys factor is a lower bound. In our tests in GaN, this method's emission peaks were 0.15 to 0.9 eV too low.", "With the Fermi level at the valence-band top, the formation energy is 20.58 eV at a charge of −4. By these runs that charge is never stable, and in a larger cell the defect may not keep it.", "With the Fermi level less than 0.64 eV above the valence-band top its energy is below zero, so it would form until it had pushed the Fermi level back.", "The size correction reaches 3.4 eV, so the energy at a charge of +4 and +3 is less sure. Each charge's spin was chosen in PBEsol, at a k-point that splits degenerate levels, so a higher one may be the true one. Only its likeliest places were calculated, so a lower one may have been missed. Only the nearest neighbours are listed, so longer bonds may be left out. HSE06 often makes so wide a gap too narrow, by a few tenths of an eV or, in the widest, by over 2 eV, so levels may lie further from one edge or both than is given, and one just inside the true gap may be missed. The edges' error also passes into the formation energies of charged states, and of those with a shallow or localised carrier."]}, "run_times": {"this_property": ["Our DFT code, r²SCAN single point (28 atoms, 16 k-points): 14 s on 4 vCPUs (AMD EPYC).", "Our DFT code, HSE06 single point (28 atoms, 18 k-points): 57 s on 32 vCPUs (AMD EPYC).", "Our DFT code, r²SCAN single point with band energies (28 atoms, 40 k-points, bands at 4 k-points): 11 s on 16 vCPUs (AMD EPYC).", "Our DFT code, r²SCAN DFPT Γ-point phonons, permittivity and Born charges with their ground state (28 atoms, 16 k-points, further k-points of its own for the field's response): 87 s on 16 vCPUs (AMD EPYC).", "pydefect, finite-size charge corrections, 34 runs: 2 to 3 s each on 4 vCPUs, summing to 72 s.", "Its runs, timed or not, include those on the perfect crystal, and any on an element, but not those behind its hull of competing phases."]}}